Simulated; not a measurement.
{"formula": "Mn4CoRu", "space_group": "Cmmm", "property": "Bader charges", "method": {"name": "r²SCAN, with Bader's analysis of the density", "program": "our DFT code", "known_error": "In our tests on over 100 crystals, our DFT code's and VASP's mean charges of an element differed by 0.01 e in the median, and by about 0.3 e at most, in perchlorates, where our DFT code's match a calculation with all the electrons."}, "notes": ["A Bader charge is not an oxidation state: in a salt it's usually smaller, and in an alloy it also counts how the atoms share the space.", "Our own script averages the atoms' charges, and gives any maximum of the density on a bond between two like atoms of a non-metal or metalloid to those atoms.", "Electrons between the atoms, as in an electride, count as an atom's unless the density has a maximum there.", "The remaining notes are on the crystal's structure and ground state.", "r²SCAN puts the magnetic metals Cr, Fe and Co too low in energy beside many of their compounds, so one that has been made can seem unstable, most of all where that element is among its competing phases.", "r²SCAN can give a metal moments that are too large, or that the real one lacks, and can choose the wrong order.", "r²SCAN's large moments on Mn made several metals' volumes over 5% too large in our tests."], "caution": "The crystal's structure or ground state is in some doubt; see the notes after the results.", "values": {"mean_charges_e": {"Mn": 0.27, "Co": -0.26, "Ru": -0.83}, "mean_basin_volumes_Å3": {"Mn": 12.5, "Co": 12.4, "Ru": 16.9}}, "structure": {"cell": {"a": 3.842, "b": 11.18, "c": 3.688}, "sites": [["Mn", "4i", 0, 0.3387, 0], ["Mn", "4j", 0, 0.1588, 0.5], ["Co", "2a", 0, 0, 0], ["Ru", "2c", 0.5, 0, 0.5]], "relaxed_in": "r²SCAN", "starting_structure": "a calculated one from the Alexandria database"}, "ground_state": {"method": "r²SCAN", "program": "our DFT code", "energy_above_hull_meV_per_atom": 80, "magnetic_order": "ferrimagnetic"}, "notes_on_the_results": {"notes": ["The remaining notes are on the crystal's structure and ground state.", "The crystal's relaxation moved far from the starting structure.", "The crystal's relaxation began in space group P2/m with 6 atoms in the primitive cell, and ended within 0.03 Å of the higher symmetry of space group Cmmm."]}, "run_times": {"this_property": ["Our DFT code, r²SCAN single point with Bader charges (6 atoms, 1,078 k-points, spin-polarised): 38 s on 16 vCPUs (AMD EPYC)."]}}